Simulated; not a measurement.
{"formula": "VFeNi2", "space_group": "P4/mmm", "property": "magnetic ground state among collinear orders", "method": {"name": "r²SCAN", "program": "dft", "known_error": "On metals of V to Ni other than oxides and halides in our tests, it told rightly whether a magnet has a net moment or is an antiferromagnet in 82 of 96, made strong magnets' net moments 14% too large on average, and gave moments to 13 of 22 that have no magnetic order. Its competing phases and elements may have used any of our builds. Put on one zero, their energies agreed within 0.13 meV per atom in nine of ten, but about one magnetic run in fifty ended in another state."}, "notes": ["The moments are spins alone, and a site's is that within a sphere whose radius is about 0.4 of its atom's shortest bond.", "Moments that are too large can reverse the polarisation's sign, as they do in iron.", "r²SCAN puts the magnetic metals Cr, Fe and Co too low in energy beside many of their compounds, so one that has been made can seem unstable, most of all where that element is among its competing phases.", "In our tests r²SCAN made most magnetic metals' net moments too large, a few by over half. A weak moment can be several times too large, and even a large one may not be real."], "caution": "Some of these results are doubtful; see the notes after them.", "structure": {"cell": {"a": 3.521, "c": 3.659}, "sites": [["V", "1a", 0, 0, 0], ["Fe", "1c", 0.5, 0.5, 0], ["Ni", "2e", 0, 0.5, 0.5]], "relaxed_in": "r²SCAN", "starting_structure": "a calculated one from the Alexandria database"}, "values": {"magnetic_order": "ferrimagnetic", "kind_of_order_is_decided_in_this_method": true, "net_moment_μB_per_formula_unit": 0.87, "magnetisation_T": 0.22, "site_moments_μB": {"V": -1.56, "Fe": 2.54, "Ni": 0.16}, "spin_polarisation_at_fermi_level_percent": -92, "list_of_orders": [{"order": "the ground state's order (spins opposed in all of the Fe–V pairs at 2.49 Å, none of the Fe–Fe pairs at 3.52 Å, none of the V–V pairs at 3.67 Å and none of the Fe–Fe pairs at 3.67 Å)", "energy_meV_per_magnetic_atom": 0}, {"order": "spins opposed in all of the Fe–V pairs at 2.49 Å, none of the Fe–Fe pairs at 3.52 Å, all of the V–V pairs at 3.67 Å and all of the Fe–Fe pairs at 3.67 Å (1.1 μB on V)", "energy_meV_per_magnetic_atom": 73}, {"order": "spins opposed in all of the Fe–Fe pairs at 3.52 Å and none at 3.67 Å (no moment on V)", "energy_meV_per_magnetic_atom": 179}]}, "ground_state": {"method": "r²SCAN", "program": "dft", "energy_above_hull_meV_per_atom": 38}, "notes_on_the_results": {"notes": ["By their coarse meshes of k-points, the list's energies can be several meV off.", "The polarisation is averaged over about 0.1 eV, and is negative since it favours the minority spin.", "Spins are opposed in all of the Fe–V pairs at 2.49 Å and in none of the Fe–Fe pairs at 3.52 Å.", "This is the lowest state found from 12 collinear starts. The list's distances and energies, per V or Fe atom, are from rougher runs with fewer k-points, on the structure relaxed from parallel spins. Some spins of a parallel start turned over by themselves, so there is no relaxed parallel state to compare with. The list leaves out further states, from +182 up."]}}